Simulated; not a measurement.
{"series": "Wet etching by HF, with 2 further water molecules: Ge(GeH₃)–GeH₃, with H or OH on the centre", "what_changes": "the number of OH groups on the centre", "about": "These values are gathered from the members' own records, and the series may have further members that aren't given here. A pair of members is compared in the methods that have both. The methods disagree on it if two put it in opposite orders, each by more than any stated margin, and it's otherwise too close to tell if one is within that margin. Signs are counted likewise. A percentage is null where the mean size is within the margin. Agreement between methods doesn't show that they're right.", "quantities": [{"quantity": "the free-energy barrier at 25 °C, in kJ/mol, as the largest rise from the separate reactants, their complex or an intermediate", "methods_and_checks": ["Each cluster is a free molecule, whose name gives the bond that breaks after a dash, or as atoms 1 and 2 of its SMILES, and one step's rate isn't a film's etch rate. The functionals' values are def2-TZVPD single points by PySCF 2.15.1, in SMD water unless another continuum is named, on B3LYP-D4's structures, which a learned potential proposed, and with B3LYP-D4's vibrations. Any CCSD(T) is Psi4 1.11's DLPNO, with MP2's correction to the basis limit and ωB97M-V's solvation. The separate reactants are the cluster alone, and the etchant with its waters, each at 1 mol/L but for water, which is pure. Every method's barrier is along the path whose top is the lowest found by ωB97M-V, though it may start from a minimum beside that path, and every method's highest free energy is on that same path, which needn't be the lowest by the other methods. These calculations missed their check against measurements. ωB97M-V's barriers are 13 kJ/mol (17%) off on average for molecules in water, and order 49 of 53 clearly different pairs rightly, but its differences are about as far off as the measured ones are large. Against films' etch rates it's 27 kJ/mol (30%) off for Si, Ge and their compounds, and 44 (54%) too low for metals' oxides. It orders only 24 of 35 clear pairs of films rightly, and wrongly makes nitride faster than silica in dilute HF, and Ge slower than Si in H₂O₂."], "members": [{"member": "GeH₂(GeH₃)–GeH₃", "note": "Direct.", "ωB97M-V": 173.1, "PBE0-D3(BJ)": 171.3, "r²SCAN-D4": 164.3, "LC-ωPBE-D3(BJ)": 184.3, "ωB97M-V in C-PCM": 199.7}, {"member": "Ge(GeH₃)(OH)₂–GeH₃", "note": "Direct.", "ωB97M-V": 137.7, "PBE0-D3(BJ)": 139.3, "r²SCAN-D4": 127.1, "LC-ωPBE-D3(BJ)": 157.1, "ωB97M-V in C-PCM": 149.8}], "agreement": {"margin": 4.0, "all methods": {"on_each_member's_sign": {"agree": 2, "disagree": 0}, "on_each_pair's_order": {"agree": 1, "disagree": 0}}, "PBE0-D3(BJ) against ωB97M-V": {"on_each_member's_sign": {"agree": 2, "disagree": 0}, "on_each_pair's_order": {"agree": 1, "disagree": 0}, "mean_difference": -0.1, "mean_absolute_difference_as_percent_of_the_mean_size": 1.1, "mean_absolute_difference_in_changes_between_members_as_percent_of_their_mean_size": 9.6}, "r²SCAN-D4 against ωB97M-V": {"on_each_member's_sign": {"agree": 2, "disagree": 0}, "on_each_pair's_order": {"agree": 1, "disagree": 0}, "mean_difference": -9.7, "mean_absolute_difference_as_percent_of_the_mean_size": 6.2, "mean_absolute_difference_in_changes_between_members_as_percent_of_their_mean_size": 5.1}, "LC-ωPBE-D3(BJ) against ωB97M-V": {"on_each_member's_sign": {"agree": 2, "disagree": 0}, "on_each_pair's_order": {"agree": 1, "disagree": 0}, "mean_difference": 15.3, "mean_absolute_difference_as_percent_of_the_mean_size": 9.8, "mean_absolute_difference_in_changes_between_members_as_percent_of_their_mean_size": 23.2}, "ωB97M-V in C-PCM against ωB97M-V": {"on_each_member's_sign": {"agree": 2, "disagree": 0}, "on_each_pair's_order": {"agree": 1, "disagree": 0}, "mean_difference": 19.4, "mean_absolute_difference_as_percent_of_the_mean_size": 12.5, "mean_absolute_difference_in_changes_between_members_as_percent_of_their_mean_size": 41.0}}}, {"quantity": "the path's highest free energy above the separate reactants at 25 °C, in kJ/mol", "methods_and_checks": ["Each cluster is a free molecule, whose name gives the bond that breaks after a dash, or as atoms 1 and 2 of its SMILES, and one step's rate isn't a film's etch rate. The functionals' values are def2-TZVPD single points by PySCF 2.15.1, in SMD water unless another continuum is named, on B3LYP-D4's structures, which a learned potential proposed, and with B3LYP-D4's vibrations. Any CCSD(T) is Psi4 1.11's DLPNO, with MP2's correction to the basis limit and ωB97M-V's solvation. The separate reactants are the cluster alone, and the etchant with its waters, each at 1 mol/L but for water, which is pure. Every method's barrier is along the path whose top is the lowest found by ωB97M-V, though it may start from a minimum beside that path, and every method's highest free energy is on that same path, which needn't be the lowest by the other methods. These calculations missed their check against measurements. ωB97M-V's barriers are 13 kJ/mol (17%) off on average for molecules in water, and order 49 of 53 clearly different pairs rightly, but its differences are about as far off as the measured ones are large. Against films' etch rates it's 27 kJ/mol (30%) off for Si, Ge and their compounds, and 44 (54%) too low for metals' oxides. It orders only 24 of 35 clear pairs of films rightly, and wrongly makes nitride faster than silica in dilute HF, and Ge slower than Si in H₂O₂."], "members": [{"member": "GeH₂(GeH₃)–GeH₃", "ωB97M-V": 173.1, "PBE0-D3(BJ)": 171.3, "r²SCAN-D4": 164.3, "LC-ωPBE-D3(BJ)": 184.3, "ωB97M-V in C-PCM": 199.7}, {"member": "Ge(GeH₃)(OH)₂–GeH₃", "ωB97M-V": 137.7, "PBE0-D3(BJ)": 139.3, "r²SCAN-D4": 127.1, "LC-ωPBE-D3(BJ)": 157.1, "ωB97M-V in C-PCM": 149.8}], "agreement": {"margin": 4.0, "all methods": {"on_each_member's_sign": {"agree": 2, "disagree": 0}, "on_each_pair's_order": {"agree": 1, "disagree": 0}}, "PBE0-D3(BJ) against ωB97M-V": {"on_each_member's_sign": {"agree": 2, "disagree": 0}, "on_each_pair's_order": {"agree": 1, "disagree": 0}, "mean_difference": -0.1, "mean_absolute_difference_as_percent_of_the_mean_size": 1.1, "mean_absolute_difference_in_changes_between_members_as_percent_of_their_mean_size": 9.6}, "r²SCAN-D4 against ωB97M-V": {"on_each_member's_sign": {"agree": 2, "disagree": 0}, "on_each_pair's_order": {"agree": 1, "disagree": 0}, "mean_difference": -9.7, "mean_absolute_difference_as_percent_of_the_mean_size": 6.2, "mean_absolute_difference_in_changes_between_members_as_percent_of_their_mean_size": 5.1}, "LC-ωPBE-D3(BJ) against ωB97M-V": {"on_each_member's_sign": {"agree": 2, "disagree": 0}, "on_each_pair's_order": {"agree": 1, "disagree": 0}, "mean_difference": 15.3, "mean_absolute_difference_as_percent_of_the_mean_size": 9.8, "mean_absolute_difference_in_changes_between_members_as_percent_of_their_mean_size": 23.2}, "ωB97M-V in C-PCM against ωB97M-V": {"on_each_member's_sign": {"agree": 2, "disagree": 0}, "on_each_pair's_order": {"agree": 1, "disagree": 0}, "mean_difference": 19.4, "mean_absolute_difference_as_percent_of_the_mean_size": 12.5, "mean_absolute_difference_in_changes_between_members_as_percent_of_their_mean_size": 41.0}}}, {"quantity": "the free energy of the whole reaction with the neutral reagent, between separate molecules with no explicit water at 25 °C, in kJ/mol", "methods_and_checks": ["Each cluster is a free molecule, whose name gives the bond that breaks after a dash, or as atoms 1 and 2 of its SMILES, and one step's rate isn't a film's etch rate. The functionals' values are def2-TZVPD single points by PySCF 2.15.1, in SMD water unless another continuum is named, on B3LYP-D4's structures, which a learned potential proposed, and with B3LYP-D4's vibrations. Any CCSD(T) is Psi4 1.11's DLPNO, with MP2's correction to the basis limit and ωB97M-V's solvation. The separate reactants are the cluster alone, and the etchant with its waters, each at 1 mol/L but for water, which is pure.", "Against eight measured equilibria, ωB97M-V's net reactions are 28 kJ/mol (109%) too favourable for the four in which HF replaces a borate's OH, and 6 (47%) off on average for the rest.", "Against the NBS tables (Wagman et al., J. Phys. Chem. Ref. Data 11, Suppl. 2, 1982), ωB97M-V in SMD hydrates a lone HF 14 kJ/mol (43%) too weakly, and a water 4 kJ/mol (16%) too strongly, which by itself makes the side with HF too high."], "members": [{"member": "GeH₂(GeH₃)–GeH₃", "ωB97M-V": -25.9, "PBE0-D3(BJ)": -11.1, "r²SCAN-D4": -23.6, "LC-ωPBE-D3(BJ)": -20.6, "CCSD(T)": -14.6, "ωB97M-V in C-PCM": -20.6}, {"member": "Ge(GeH₃)(OH)₂–GeH₃", "ωB97M-V": -57.6, "PBE0-D3(BJ)": -43.6, "r²SCAN-D4": -58.6, "LC-ωPBE-D3(BJ)": -52.6, "CCSD(T)": -48.6, "ωB97M-V in C-PCM": -55.9}], "agreement": {"margin": 4.0, "all methods": {"on_each_member's_sign": {"agree": 2, "disagree": 0}, "on_each_pair's_order": {"agree": 1, "disagree": 0}}, "PBE0-D3(BJ) against ωB97M-V": {"on_each_member's_sign": {"agree": 2, "disagree": 0}, "on_each_pair's_order": {"agree": 1, "disagree": 0}, "mean_difference": 14.4, "mean_absolute_difference_as_percent_of_the_mean_size": 34.5, "mean_absolute_difference_in_changes_between_members_as_percent_of_their_mean_size": 2.5}, "r²SCAN-D4 against ωB97M-V": {"on_each_member's_sign": {"agree": 2, "disagree": 0}, "on_each_pair's_order": {"agree": 1, "disagree": 0}, "mean_difference": 0.65, "mean_absolute_difference_as_percent_of_the_mean_size": 4.0, "mean_absolute_difference_in_changes_between_members_as_percent_of_their_mean_size": 10.4}, "LC-ωPBE-D3(BJ) against ωB97M-V": {"on_each_member's_sign": {"agree": 2, "disagree": 0}, "on_each_pair's_order": {"agree": 1, "disagree": 0}, "mean_difference": 5.15, "mean_absolute_difference_as_percent_of_the_mean_size": 12.3, "mean_absolute_difference_in_changes_between_members_as_percent_of_their_mean_size": 0.9}, "CCSD(T) against ωB97M-V": {"on_each_member's_sign": {"agree": 2, "disagree": 0}, "on_each_pair's_order": {"agree": 1, "disagree": 0}, "mean_difference": 10.1, "mean_absolute_difference_as_percent_of_the_mean_size": 24.3, "mean_absolute_difference_in_changes_between_members_as_percent_of_their_mean_size": 7.3}, "ωB97M-V in C-PCM against ωB97M-V": {"on_each_member's_sign": {"agree": 2, "disagree": 0}, "on_each_pair's_order": {"agree": 1, "disagree": 0}, "mean_difference": 3.5, "mean_absolute_difference_as_percent_of_the_mean_size": 8.4, "mean_absolute_difference_in_changes_between_members_as_percent_of_their_mean_size": 11.4}}}]}